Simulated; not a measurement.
{"formula": "HgCd2S3", "space_group": "Cmc2_1", "property": "point defect", "of": {"defect": "Cd on Hg's site"}, "method": {"name": "r²SCAN+rVV10 supercell at one k-point, searched from several starting structures in PBEsol, corrected for its size, and set against HSE06's band edges", "program": "VASP 6.6.1, with our DFT code for the band edges and the permittivity, and pydefect 0.10.1 for the correction"}, "notes": ["Charges from +2 to −2 were calculated, in a supercell of 48 atoms whose images lie 9.9 Å apart. There, at one mean-value k-point, away from Γ, VASP relaxed 17 defect structures with PBEsol, and then, with r²SCAN+rVV10, the best at each charge that the defect held. A relaxation stops, often at its first step in the second functional, once it is predicted to gain under 4 meV more in the first or 8 meV in the second, and that gain is counted. One that runs out of steps may have up to 50 meV left. The size correction (after Kumagai and Oba) uses a static permittivity of 11.0 to 12.2 by axis.", "An electron that might trap itself beside it wasn't sought. Only the nearest neighbours are listed, so longer bonds may be left out.", "The remaining notes are on the crystal's structure and ground state.", "Without spin–orbit coupling, a narrow gap in r²SCAN+rVV10 of a compound of Sb, Te, Hg or Tl can be too wide as well as too narrow."], "caution": "Some of these results are doubtful; see the notes after them.", "values": {"host_band_gap_eV": 1.61, "stable_charges": [0], "transition_levels": [], "formation_energy_with_fermi_level_at_valence_band_top_eV": {"+2": 0.85, "0": -0.11}, "formation_energy_with_fermi_level_in_mid_gap_eV": -0.11, "growth_for_these_energies": {"favours_the_defect": "most", "chemical_potentials_from_elements_at_0_K_eV": {"Cd": -1.57, "Hg": -0.48}, "in_equilibrium_with": ["the phases into which the crystal would decompose, in its place", "solid CdS from the Materials Project", "solid HgS from the Materials Project"]}}, "structure": {"cell": {"a": 12.447, "b": 7.189, "c": 6.767}, "sites": [["Hg", "4a", 0, 0.1678, 0], ["Cd", "8b", 0.1669, 0.3331, 0.4997], ["S", "4a", 0, 0.1683, 0.6216], ["S", "8b", 0.1679, 0.3351, 0.125]], "relaxed_in": "r²SCAN+rVV10", "starting_structure": "a calculated one from the Alexandria database"}, "ground_state": {"method": "r²SCAN+rVV10", "program": "our DFT code", "energy_above_hull_meV_per_atom": 17, "magnetic_order": "none"}, "notes_on_the_results": {"notes": ["Its formation energy is below zero at every Fermi level, so either the crystal takes up this defect in bulk, or a competing phase that would limit it isn't listed.", "Aligned by the mean electrostatic potential, HSE06's valence-band top lies 0.36 eV below r²SCAN+rVV10's, and its conduction-band bottom 0.28 eV above r²SCAN+rVV10's, whose gap is 0.98 eV with the supercell's settings. These values leave out spin–orbit coupling, which narrows the ground state's gap by 0.02 eV. Unless it is said below, a deep level stays put while those edges move, so its depth changes by that edge's shift.", "The defect is neutral at every Fermi level, with no level in the gap. No positive state was found to be stable in the gap (though the crossing (+2/0) lies only 0.48 eV inside the valence band).", "At a charge of 0, it has 4 S at 2.53 Å, where Hg had 4 S at 2.56 Å.", "These energies put the crystal 17 meV per atom above its competing phases of other formulas, which is within the functional's error, so it is taken as level with them, which narrows the chemical potentials' range or fixes them."], "on_the_method": {"known_error": "This sort of defect wasn't checked systematically, but donors' levels deeper than 0.1 eV were 0.4 eV from measured ones on average, and anion vacancies' 0.6 eV; formation energies were 0.5 eV off for Schottky and Frenkel pairs, nearly all in halides, and a like calculation of neutral oxygen vacancies was 0.8 eV off."}}, "run_times": {"this_property": ["Our DFT code, r²SCAN single point, 2 runs (12 atoms): 9 s (36 k-points) and 24 s (128 k-points) on 4 vCPUs (AMD EPYC).", "Our DFT code, r²SCAN single point with band energies, 2 runs (12 atoms, 36 k-points): 11 s (bands at 4 k-points) and 29 s (bands at 55 k-points) on 4 vCPUs (AMD EPYC).", "Our DFT code, HSE06 single point (12 atoms, 64 k-points): 2.5 min on 16 vCPUs (Intel Xeon).", "Our DFT code, r²SCAN single point with band energies (12 atoms, 64 k-points, bands at 4 k-points): 25 s on 4 vCPUs (Intel Xeon).", "Our DFT code, r²SCAN DFPT Γ-point phonons, permittivity and Born charges with their ground state (12 atoms, 96 k-points, 336-point k-mesh for the density and further k-points of its own for the field's response): 4.8 min on 16 vCPUs (Intel Xeon).", "pydefect, finite-size charge corrections, 14 runs: 2 to 3 s each on 4 vCPUs (Intel Xeon), summing to 30 s.", "Its runs, timed or not, include those on the perfect crystal, and any on an element, but not those behind its hull of competing phases."]}}